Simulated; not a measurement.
{"formula": "La2Bi2Ti3O12", "space_group": "Fmm2", "property": "electronic permittivity and Born charges", "method": {"name": "HSE06 perturbation theory, with the ions held, on the structure from r²SCAN", "program": "dft", "known_error": "In our tests of HSE06 on 19 crystals without moments, the electronic permittivity was typically 2% from the measured one, and at worst 35% too low."}, "notes": ["The indices and the reflectance, at normal incidence, hold well below the gap and above the vibrations, and the polarisability is by Clausius and Mossotti's relation. A single permittivity is a mean over directions, and the single index and the reflectance follow from the mean electronic permittivity. The principal indices are listed lowest first, and the birefringence is their spread.", "Tensors have x along a and y in the plane of a and b, and a Born tensor is that of the atom at its site's listed position, with a row for each direction of the field. An element's sites are numbered in the structure's order.", "The structure's stability wasn't tested in HSE06.", "The values leave out spin–orbit coupling."], "values": {"electronic_permittivity": 5.28, "refractive_index": 2.3, "principal_refractive_indices": [2.275, 2.305, 2.313], "birefringence": 0.038, "reflectance_below_the_gap": 0.155, "electronic_polarisability_Å3_per_formula_unit": 34.3, "electronic_permittivity_tensor": [[5.31, 0, 0], [0, 5.18, 0], [0, 0, 5.35]], "born_charges_e": [{"site": "La", "mean": 4.27, "tensor": [[4.33, 0, 0], [0, 4.17, -0.01], [0, 0.03, 4.32]]}, {"site": "Bi", "mean": 4.54, "tensor": [[4.68, 0, 0], [0, 3.98, -0.67], [0, -0.17, 4.98]]}, {"site": "Ti1", "mean": 6.34, "tensor": [[6.54, 0, 0], [0, 5.92, 0], [0, 0, 6.55]]}, {"site": "Ti2", "mean": 5.67, "tensor": [[5.55, 0, 0], [0, 5.92, -0.23], [0, -0.21, 5.55]]}, {"site": "O1", "mean": -2.82, "tensor": [[-3.01, -0.55, 0], [-0.22, -2.46, 0], [0, 0, -2.99]]}, {"site": "O2", "mean": -3.01, "tensor": [[-2.48, 0, 0], [0, -4.07, 0.02], [0, 0.03, -2.47]]}, {"site": "O3", "mean": -2.8, "tensor": [[-1.86, 0, 0], [0, -4.36, 0.79], [0, 0.42, -2.19]]}, {"site": "O4", "mean": -3.13, "tensor": [[-3.69, 0, -1.61], [0, -2.02, 0], [-1.61, 0, -3.69]]}, {"site": "O5", "mean": -2.95, "tensor": [[-3.39, -0.03, 1.23], [-0.07, -2.05, 0.07], [1.24, -0.01, -3.39]]}]}, "structure": {"cell": {"a": 5.429, "b": 33.075, "c": 5.439}, "sites": [["La", "8c", 0, 0.0651, 0], ["Bi", "8c", 0, 0.2115, 0.0832], ["Ti", "4a", 0, 0, 0.4989], ["Ti", "8c", 0, 0.1274, 0.5019], ["O", "8b", 0.25, 0.25, 0.2968], ["O", "8c", 0, 0.0583, 0.4973], ["O", "8c", 0, 0.181, 0.4877], ["O", "8d", 0.2509, 0, 0.7464], ["O", "16e", 0.2497, 0.115, 0.2479]], "relaxed_in": "r²SCAN", "starting_structure": "a calculated one from the Alexandria database"}, "ground_state": {"method": "r²SCAN", "program": "dft", "energy_above_hull_meV_per_atom": 0, "magnetic_order": "none"}, "notes_on_the_results": {"notes": ["The remaining notes are on the crystal's structure and ground state.", "Without spin–orbit coupling, a wide gap in r²SCAN of an oxide of Bi is typically within about 10% of the measured edge of absorption."]}, "run_times": {"this_property": ["HSE06 single point (19 atoms, 25 k-points): 33 s on 16 vCPUs (Intel Xeon).", "HSE06 DFPT permittivity and Born charges with their ground state (19 atoms, 25 k-points, further k-points of its own for the field's response): 3.3 min on 16 vCPUs (Intel Xeon).", "Together these used 62 vCPU-minutes."]}}